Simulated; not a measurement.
{"formula": "Sr3Au8Bi", "space_group": "R3m", "property": "relaxed structure and formation energy", "method": {"name": "r²SCAN", "program": "dft", "known_error": "On alloys and other crystals with few anions or none in our tests, it missed measured formation enthalpies by 0.05 eV per atom and volumes by 1.5% on average. Its competing phases and elements may have used any of our builds. Put on one zero, their energies agreed within 0.13 meV per atom in nine of ten, but about one magnetic run in fifty ended in another state."}, "notes": ["A learned potential took the relaxation's first steps, and DFT finished it. No distortion of lower symmetry was looked for, except any that an order of spins or orbitals brings, so the crystal may be unstable against one.", "The values with spin–orbit coupling rest on a further run, with no atom moved. All the others leave it out.", "The hull is built from a list of measured and predicted phases of these elements, in the same method. Most of those were relaxed by a learned potential and then loosely by DFT, which in a few left the potential's cell as it was.", "In our tests the cohesive energies of 22 transition metals missed by 0.4 eV per atom on average, and a compound carries its elements' errors in proportion.", "Without spin–orbit coupling, which lowers free atoms of Tl, Pb, Bi and Po, the cohesive energy is too high.", "The states at the Fermi level are averaged over about 0.1 eV.", "A label such as Sr1 counts that element's sites, in the structure's order.", "The formation energy is relative to fcc Sr (ferromagnetic in r²SCAN, unlike the real metal; the moments lower that metal by about 8 meV per Sr atom), fcc Au and rhombohedral Bi.", "Our list of phases has no other structure of this formula, so none was compared."], "structure": {"cell": {"a": 5.718, "c": 28.723}, "sites": [["Sr", "3a", 0, 0, 0], ["Sr", "3a", 0, 0, 0.1291], ["Sr", "3a", 0, 0, 0.5132], ["Au", "3a", 0, 0, 0.3189], ["Au", "3a", 0, 0, 0.818], ["Au", "9b", 0.1651, 0.8349, 0.4041], ["Au", "9b", 0.1689, 0.8311, 0.8993], ["Bi", "3a", 0, 0, 0.6342]], "relaxed_in": "r²SCAN", "before_relaxation": {"source": "a calculated one from the Alexandria database", "space_group": "R3m", "cell": {"a": 5.758, "c": 29.185}, "sites": [["Sr", "3a", 0, 0, 0], ["Sr", "3a", 0, 0, 0.1294], ["Sr", "3a", 0, 0, 0.5143], ["Au", "3a", 0, 0, 0.3191], ["Au", "3a", 0, 0, 0.8186], ["Au", "9b", 0.1654, 0.8346, 0.404], ["Au", "9b", 0.1687, 0.8313, 0.9], ["Bi", "3a", 0, 0, 0.6348]]}}, "values": {"formation_energy_eV_per_atom": -0.55, "energy_above_hull_meV_per_atom": 101, "cohesive_energy_eV_per_atom": 3.47, "band_gap_eV": 0.0, "states_at_fermi_level_per_eV_per_atom": 0.33, "unenhanced_sommerfeld_coefficient_mJ_per_K2_per_mol_of_atoms": 0.78, "density_g_per_cm3": 12.54, "volume_Å3_per_atom": 22.59, "magnetic_order": "none", "formation_energy_with_spin_orbit_eV_per_atom": -0.557, "band_gap_with_spin_orbit_eV": 0.0, "states_at_fermi_level_with_spin_orbit_per_eV_per_atom": 0.38, "dimensions_of_bonding": 3, "is_polar": true, "nearest_neighbours_Å": {"Au–Au": 2.82, "Sr–Au": 3.24, "Au–Bi": 3.34}, "neighbours": {"Sr1": "12 Au (3 at 3.33, 3 at 3.34 and 6 at 3.51 Å), 3 Bi at 3.43 Å and 1 Sr at 3.71 Å", "Sr2": "12 Au (6 at 3.31, 3 at 3.36 and 3 at 3.39 Å) and 4 Sr (3 at 3.61 and 1 at 3.71 Å)", "Sr3": "12 Au (6 at 3.24, 3 at 3.40 and 3 at 3.53 Å), 1 Bi at 3.48 Å and 3 Sr at 3.61 Å", "Au1": "6 Au (3 at 2.94 and 3 at 2.97 Å), 3 Sr at 3.33 Å and 3 Bi at 3.34 Å [icosahedron]", "Au2": "6 Au (3 at 2.85 and 3 at 2.87 Å) and 6 Sr (3 at 3.36 and 3 at 3.40 Å) [icosahedron]", "Au3": "6 Au at 2.83 to 2.94 Å, 5 Sr (2 at 3.31, 2 at 3.51 and 1 at 3.53 Å) and 1 Bi at 3.40 Å [icosahedron]", "Au4": "6 Au at 2.82 to 2.97 Å, 4 Sr (2 at 3.24, 1 at 3.34 and 1 at 3.39 Å) and 2 Bi at 3.47 Å [icosahedron]", "Bi": "12 Au (3 at 3.34, 3 at 3.40 and 6 at 3.47 Å) and 4 Sr (3 at 3.43 and 1 at 3.48 Å)"}, "lowest_mixture_of_other_formulas": [{"formula": "SrAu5", "space_group": "P6/mmm", "share_of_atoms": 0.5, "formation_energy_eV_per_atom": -0.482, "structure_is_from": "the Materials Project"}, {"formula": "SrAu2", "space_group": "Imma", "share_of_atoms": 0.25, "formation_energy_eV_per_atom": -0.793, "structure_is_from": "the Materials Project"}, {"formula": "SrAuBi", "space_group": "P6_3/mmc", "share_of_atoms": 0.25, "formation_energy_eV_per_atom": -0.846}], "energy_above_that_mixture_meV_per_atom": 101}, "notes_on_the_results": {"notes": ["No lower state came from starting with parallel spins."]}, "run_times": {"relaxation_and_ground_state": ["The learned potential PET-MAD, first guess at the structure, which DFT may not use (12 atoms): 11 s on 4 vCPUs (AMD EPYC).", "r²SCAN single point, 5 runs (12 atoms): from 10 s (108 k-points, light settings) to 46 s (108 k-points, spin-polarised, light settings) on 4 vCPUs, summing to 2.2 min.", "r²SCAN relaxation, 2 runs (12 atoms): 19 s (392 k-points, 4 steps) and 26 s (196 k-points, 6 steps) on 16 vCPUs (Intel Xeon).", "r²SCAN single point with band energies (12 atoms, 196 k-points, bands at 98 k-points): 43 s on 16 vCPUs (Intel Xeon).", "r²SCAN single point with density of states (12 atoms, 64 k-points, 512-point k-mesh for the density of states): 41 s on 4 vCPUs (Intel Xeon).", "r²SCAN+SOC single point with density of states (12 atoms, 64 k-points, 512-point k-mesh for the density of states): 58 s on 16 vCPUs (Intel Xeon).", "Together these used 51 vCPU-minutes."]}}